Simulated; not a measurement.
{"material": "A free film of monoclinic (P2₁/c) HfO2 with (111) faces, 5 layers of cations thick, at its crystal's own lattice, with 1 × (HF taken up) on each face of the cell", "series": ["A free film of monoclinic (P2₁/c) HfO2 with (111) faces, 5 layers of cations thick, at its crystal's own lattice, with both faces ended alike. What changes is the ending.", "A free film of HfO2 with faces that come from the fluorite cube's {111}, 5 layers of cations thick, at its crystal's own lattice, with 1 × (HF taken up) on each face of the cell. What changes is the phase and its face.", "A free film of a compound in the phase monoclinic (P2₁/c) with (111) faces, 5 layers of cations thick, at its crystal's own lattice, with 1 × (HF taken up) on each face of the cell. What changes is the compound.", "A free film of monoclinic (P2₁/c) HfO2 with (111) faces, 5 layers of cations thick, at its crystal's own lattice, with n × (HF taken up) on each face of the cell. What changes is the number n."], "method": "Plane-wave PAW DFT in VASP 6.6.1, with static nuclei and a 600 eV cutoff, on a neutral periodic film of Hf20O40F2H2 with 14 Å of vacuum and a dipole correction. It was cut from the crystal's r²SCAN+rVV10 structure (indexed on a cell of 5.087, 5.183 and 5.249 Å at 90.0°, 99.3° and 90.0°), with a face of 7.262 × 7.377 Å at 114.9°. Energies are on a 1×2 k-mesh that is shifted off Γ. Levels are on a 2×2 one with Γ, which can miss a band's edge, and so are HSE06's energies, as differences from r²SCAN+rVV10's. One-shot HSE06 is HSE06's energy and levels on r²SCAN+rVV10's orbitals, without self-consistency. There is no vibrational energy, substrate or electrode. The learned potential PET-MAD, with an electrostatic term of ours, relaxed 423 arrangements of a face on 1 cut of the crystal, with the inside held, and then 44 whole films. With its steps, r²SCAN+rVV10 relaxed 3 structures, and this is the lowest that keeps the phase. The others ended +0.15 and +0.29 eV from it. No larger cell was searched, and no other phase unless the film fell into it. Every atom was free, with no symmetry. The other functionals' values are single points on that structure and on its crystal's. By our own marks, a film keeps its phase if at most a twentieth of its middle layers' bonds break, as few are new, and as vectors they lie within 0.42 Å of the crystal's on average. A bond that moves by over 1.2 Å counts as broken.", "known_errors": ["We have no measured energy for this sort of ending.", "The crystals' ionisation energies in HSE06, one-shot or self-consistent, against 9 from photoemission on oxides and GaN: 7% off on average (our mark is 10%), and 3 are too large in size; the changes between them are 71% off (mark 50%), and 24 of 27 go the right way. This missed our marks.", "A search with twice the effort, from another seed, found a lower form, by over 0.02 J/m², in 3 of 34 films with an ending or moved ions that keep their phase. The largest gain was 0.09 J/m², or 8% of their mean surface energy.", "The records give the forms so found, but a film with no such start may have missed as much.", "With hydrogen on the faces, the levels depend on which of several nearly tied arrangements is lowest. In 33 of our first 94 watered films with several forms, those within 0.1 eV of each other differed by over 0.5 eV in the vacuum's step, and by up to 1.9 eV, or 30% of an ionisation energy.", "In PBEsol, Quantum ESPRESSO's energies for each area differ from VASP's by 1.1% on average, in 82 of our bare films.", "On average over the 348 of our bare HfO2 films that had both, one-shot HSE06 differs from self-consistent HSE06 by 0.3% in the energy for each area, +0.05 eV (+0.6%) in the ionisation energy and +0.13 eV (+2.5%) in the gap.", "Another code, our DFT code, with its own PAW files, puts the polar, antipolar and tetragonal crystals' r²SCAN+rVV10 energies over the monoclinic's within 2.1 meV per cation of VASP's, and within 3.5%."], "thickness_at_the_crystal's_density_nm": 1.41, "r²SCAN+rVV10_phase": "Of the 56 bonds that its middle has as cut, it has broken 0, and it has made 0 new. As vectors they lie 0.05 Å from the crystal's. The coordination there is 6.8. So it keeps its phase.", "energies": {"about": "The film's energy over that of its crystal and the gases, for the area of its two faces, so it's their mean. The cell takes up 2 HF, as free molecules at 0 K.", "surface_energy_J_per_m2": {"r²SCAN+rVV10": 0.933, "r²SCAN": 0.725, "PBEsol": 0.684, "LDA": 0.808, "one-shot HSE06": 0.651, "spread_as_percent_of_the_main_value": 30}, "the_compound's_usual_phase": "monoclinic (P2₁/c)", "the_film's_energy_over_that_phase's_crystal_and_the_gases_meV_per_cation": {"r²SCAN+rVV10": 282.9, "r²SCAN": 220.0, "PBEsol": 207.4, "LDA": 245.1, "one-shot HSE06": 197.5}, "coverage": "2.06 × (HF taken up) per nm²", "energy_of_the_change_from_the_bare_film_eV": {"for": "each (HF taken up)", "r²SCAN+rVV10": -2.417, "r²SCAN": -2.311, "PBEsol": -2.176, "LDA": -2.535, "one-shot HSE06": -2.122, "methods_agree_on_the_sign": "yes"}}, "r²SCAN+rVV10_stress": {"about": "The film's stress beyond its crystal's, as the mean of its two faces. It's positive where a face would shrink, and x is along the cell's first axis.", "surface_stress_N_per_m": {"xx": 4.44, "yy": 1.37, "xy": -0.89}}, "levels_eV": {"the_top's_vacuum_over_the_bottom's": {"r²SCAN+rVV10": 0.0, "r²SCAN": 0.0, "PBEsol": 0.0, "LDA": 0.0}, "about_the_edges": "Against the vacuum beside each face. The film's own edges are its last filled and first empty levels, wherever in the film they lie. The crystal's edges are those of the bulk, placed by the mean potential at the middle layers' cations, so they leave out surface states and confinement.", "the_film's_own_edges": {"r²SCAN+rVV10": {"top": {"ionisation_energy": 7.65, "electron_affinity": 2.98}, "bottom": {"ionisation_energy": 7.65, "electron_affinity": 2.98}, "gap": 4.67}, "one-shot HSE06": {"top": {"ionisation_energy": 8.39, "electron_affinity": 2.52}, "bottom": {"ionisation_energy": 8.39, "electron_affinity": 2.52}, "gap": 5.87}}, "the_crystal's_edges": {"r²SCAN+rVV10": {"top": {"ionisation_energy": 7.73, "electron_affinity": 3.18}, "bottom": {"ionisation_energy": 7.73, "electron_affinity": 3.18}, "gap": 4.56}, "one-shot HSE06": {"top": {"ionisation_energy": 8.47, "electron_affinity": 2.72}, "bottom": {"ionisation_energy": 8.47, "electron_affinity": 2.71}, "gap": 5.75}}, "change_in_the_crystal's_ionisation_energy_from_the_bare_film_as_the_faces'_mean": {"r²SCAN+rVV10": 0.37, "one-shot HSE06": 0.37, "methods_agree_on_the_sign": "yes"}}, "r²SCAN+rVV10_structure": {"about": "Coordinations are Hoppe's effective ones, with their weighted bond lengths. An anion's charge is Bader's, with its hydrogens'. A face's anions are those down to 1.2 Å under its outer layer of cations.", "space_group_within_0.05_A": "P-1", "its_cut_leaves_two_like_faces": true, "the_crystal": {"coordination": 6.8, "bond_A": 2.125, "bader_charge_e": 2.65, "anions": ["4 O on 3 cations at 2.08 Å, -1.30 e", "4 O on 4 cations at 2.19 Å, -1.35 e"]}, "layers_of_cations_from_the_top": {"coordination": [5.9, 6.6, 6.8, 6.6, 5.9], "bond_A": [2.104, 2.12, 2.123, 2.12, 2.104], "bader_charge_e": [2.65, 2.65, 2.65, 2.65, 2.65]}, "spacings_between_them_A": [2.816, 2.819, 2.819, 2.816], "their_changes_from_the_crystal's_percent": [0.2, 0.3, 0.3, 0.2], "each_face's_anions_and_any_foreign_ones_inside": {"top": ["1 F on 1 cation at 1.97 Å, -0.74 e", "1 O on 2 cations at 2.01 Å, -1.28 e", "4 O on 3 cations at 2.13 Å, -1.32 e", "2 O on 4 cations at 2.19 Å, -1.34 e", "1 OH on 2 cations at 2.12 Å, -0.65 e"], "bottom": ["1 F on 1 cation at 1.97 Å, -0.74 e", "1 O on 2 cations at 2.01 Å, -1.28 e", "4 O on 3 cations at 2.13 Å, -1.32 e", "2 O on 4 cations at 2.19 Å, -1.34 e", "1 OH on 2 cations at 2.12 Å, -0.65 e"]}, "cell_A": [[7.262, 0.0, 0.0], [-3.105, 6.691, 0.0], [0.0, 0.0, 28.7]], "fractional_positions": {"F": "0.7163 0.4677 0.7568; 0.8465 0.6846 0.2432", "H": "0.4747 0.3115 0.7518; 0.0880 0.8408 0.2482", "O": "0.3407 0.2487 0.7367; 0.9931 0.3398 0.7248; 0.5299 0.9757 0.7227; 0.9604 0.8556 0.7154; 0.1825 0.6751 0.6807; 0.5755 0.5377 0.6756; 0.1318 0.1654 0.6614; 0.7617 0.2704 0.6567; 0.7094 0.9132 0.6381; 0.3499 0.0046 0.6299; 0.8993 0.6531 0.6241; 0.2960 0.4987 0.6162; 0.5367 0.3344 0.5803; 0.9398 0.1799 0.5731; 0.4865 0.8241 0.5665; 0.1402 0.9268 0.5565; 0.0548 0.5609 0.5408; 0.7157 0.6695 0.5334; 0.2621 0.3190 0.5235; 0.6615 0.1602 0.5181; 0.9014 0.9922 0.4819; 0.3007 0.8334 0.4765; 0.8471 0.4829 0.4666; 0.5079 0.5915 0.4592; 0.4226 0.2256 0.4435; 0.0763 0.3283 0.4335; 0.6230 0.9725 0.4269; 0.0261 0.8180 0.4196; 0.2668 0.6536 0.3838; 0.6635 0.4993 0.3759; 0.2129 0.1478 0.3701; 0.8533 0.2391 0.3619; 0.8012 0.8820 0.3433; 0.4309 0.9869 0.3386; 0.9873 0.6146 0.3244; 0.3803 0.4772 0.3193; 0.6024 0.2968 0.2846; 0.0328 0.1766 0.2773; 0.5696 0.8125 0.2752; 0.2221 0.9035 0.2633", "Hf": "0.8112 0.0555 0.6999; 0.2698 0.9832 0.6991; 0.8563 0.5369 0.6960; 0.2701 0.4389 0.6904; 0.6242 0.6459 0.6059; 0.1810 0.7133 0.6003; 0.6555 0.1200 0.5961; 0.2148 0.1870 0.5906; 0.9833 0.3036 0.5042; 0.5511 0.3796 0.5033; 0.0117 0.7728 0.4967; 0.5795 0.8488 0.4958; 0.3481 0.9654 0.4094; 0.9073 0.0324 0.4039; 0.3818 0.4391 0.3997; 0.9386 0.5065 0.3941; 0.2926 0.7134 0.3096; 0.7065 0.6155 0.3040; 0.2930 0.1691 0.3009; 0.7515 0.0968 0.3001"}}, "run_times": ["a crystal's r²SCAN+rVV10 relaxation in VASP, with steps from PET-MAD (12 atoms): 473 s on 16 vCPUs (AMD EPYC).", "a search of the faces with the learned potential PET-MAD, 5 runs (60 to 64 atoms): 140 to 374 s each on 16 vCPUs (AMD EPYC, Intel Xeon).", "a film's r²SCAN+rVV10 relaxation in VASP, with steps from PET-MAD, 4 runs (60 to 64 atoms): 921 to 1,067 s each on 16 vCPUs (AMD EPYC).", "relaxations with the learned potential PET-MAD, 2 runs (60 to 64 atoms): 27 to 54 s each on 8 vCPUs (AMD EPYC, Intel Xeon).", "a film's single points in VASP, in r²SCAN+rVV10, r²SCAN, PBEsol and the LDA, with Bader's charges by critic2, 2 runs (60 to 64 atoms): 888 to 1,289 s each on 16 vCPUs (AMD EPYC).", "a film's one-shot HSE06 single point in VASP, after one in r²SCAN+rVV10, 2 runs (60 to 64 atoms): 1,404 to 1,817 s each on 16 vCPUs (AMD EPYC).", "a crystal's single points in VASP, in r²SCAN+rVV10, r²SCAN, PBEsol and the LDA, with Bader's charges by critic2 (12 atoms): 330 s on 8 vCPUs (AMD EPYC).", "a crystal's one-shot HSE06 single point in VASP, after one in r²SCAN+rVV10, 2 runs (12 atoms): 135 to 345 s each on 8 vCPUs (AMD EPYC).", "a crystal's single points in VASP, in r²SCAN+rVV10, r²SCAN, PBEsol and the LDA, with Bader's charges by critic2 (12 atoms): 176 s on 16 vCPUs (AMD EPYC).", "a molecule's r²SCAN+rVV10 relaxation in VASP, and its single points in the other functionals (2 atoms): 496 s on 16 vCPUs (AMD EPYC)."]}